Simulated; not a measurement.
{"property": "core-level binding energies and their shifts (XPS)", "surface": "bare Ge(100), with buckled dimers (p(2×2))", "species": "H2O (water), adsorbed whole. Its O is bonded to 1 Ge of the surface.", "structure_from": "r²SCAN+rVV10 in our DFT code relaxed it, after a search with a learned potential. It's the lowest structure found in which the adsorbate stays whole, and its reactions, which may lead lower, weren't searched for. In that functional it lies at -0.65 eV from the clean slab and the free adsorbate.", "series": ["Core levels after adsorption of the hydrides of C, N, O and F on bare Ge(100), with buckled dimers (p(2×2)), changing the element", "Core levels after adsorption of the hydrides of group 16 on bare Ge(100), with buckled dimers (p(2×2)), changing the element", "Core levels after adsorption of water and the alcohols, ROH, on bare Ge(100), with buckled dimers (p(2×2)), changing the group R", "Core levels after adsorption of oxidants on bare Ge(100), with buckled dimers (p(2×2)), changing the oxidant", "Core levels after adsorption of H2O on the bare (100) faces of group IV, changing the crystal", "Core levels after adsorption of H2O on Ge(100), changing how the surface is ended"], "slab": "The slab was cut from the bulk crystal, with 7 atomic layers and an H-capped back. The lowest 2 layers and their H are held. Here its cell has 56 Ge, 18 H and O in all, on 1.28 nm², which makes 0.78 of the added species per nm². The p(2×2) buckling stands in for the real face's closely related c(4×2).", "definition": "A binding energy is the energy that takes one electron out of that atom's core shell, with the other electrons relaxed and the nuclei held, as in the main line of an X-ray photoelectron spectrum (XPS). It counts from the clean face's vacuum level, with the substrate's own lines held where they are on the clean face, as spectra are aligned in practice. A measured spectrum counts from the sample's Fermi level, and so lies several eV lower, so it's the distances between the lines here, the substrate's included, that compare with one. A shift is this line less the other, so that a positive one is a higher binding energy. Its initial-state part is the change in the depth of the shell's Kohn–Sham level without a hole, and its final-state part is the rest, which is negative where the hole is better screened. Satellites, multiplets and vibrations are left out.", "method": "Plane-wave PAW DFT in VASP 6.6.1, in r²SCAN, HSE06 and PBEsol, all on that one structure, with a cutoff of 450 eV, real-space projectors, Gaussian smearing of 0.05 eV, a shifted 2×2 mesh, and the Coulomb kernel cut off across the vacuum. The PAW files are Ge_d, H and O. Each energy is the difference of two self-consistent total energies, with and without the hole (ΔSCF). The hole is spherical and has no spin, and the rest of the core is frozen. The runs have no spin. The electron leaves the slab. Our own classical correction turns the thin slab, with a hole in every cell, into a thick solid with one hole. It treats the hole as a charge in a layered dielectric (after Komsa and Pasquarello, Phys. Rev. Lett. 110, 095505, 2013), whose permittivity is the slab's own answer to a field in r²SCAN. With a hole the bands' fillings are held, with few or no empty bands, so VASP's warnings of too few bands and of their order are expected. The energy is minimised until a step gains under 3 meV, or for at most 16 steps (twice, if those still gain over 30), in PBEsol from the ground state's orbitals, and then in each other functional from the last one's. That aims at the state which grows out of the ground state, though where the hole pulls an empty level down, electrons can drift into it. Ge's 3d shell is in the valence, so a hole in its 3p shell stands in for one in 3d. HSE06 took one point of that mesh, plus r²SCAN's change from there to the whole mesh. Charges are Bader's, from critic2, and count the hole's own. They're only a rough guide to a shift, since a hole makes its atom's basin swell, and the border between two atoms of one element moves easily. So a species' gain of Bader electrons overstates what the hole draws from the slab, most of all where its atom is bonded to the surface. A bond here is a distance within about 0.4 Å of the sum of two covalent radii.", "scale": "The calculation gives only differences, so each functional is made to match one measured line of each element, which no shift depends on: O 1s at 539.9 eV in H2O gas (as given by Ozaki et al., 2016); Ge 3d5/2 at 36.85 eV in GeH4 gas (our estimate from the unresolved doublet's 36.9 eV in Perry and Jolly, 1973, on a later calibration).", "known_errors": "Our lab check was on bare and ended faces of Si, Ge, diamond and SiC, small organic molecules on Si and Ge, and bare III–V faces. r²SCAN missed 31 measured shifts between two lines of one element in one sample by 0.12 eV on average, or 25% of their mean size (HSE06 by 0.12 eV and PBEsol by 0.14 eV), and by 0.6 at most, and had the right sign in 24 of the 25 of 0.2 eV or more. It missed 6 distances between lines of unlike elements by 0.17 eV on average, or 0.06% (HSE06 by 0.16 eV and PBEsol by 0.24 eV), and by 0.3 at most. In a change of those from one species or surface to another it missed by 0.23 eV, or 25% of the changes' mean size. That met our own marks. On the molecules by which we chose the PAW files, r²SCAN's shifts differed on average from those of all-electron PySCF, whose whole core relaxes, by 0.03 eV for O (2%; 8 molecules; 0.05 eV in the final-state part alone) and 0.04 eV for Ge (1%; 5 molecules; 0.10 eV in the final-state part alone). In tests on a few insulators and semiconductors, a line moved by 0.03 eV on average and 0.16 at most with the holes twice as far apart, at the same coverage (21 holes, in PBEsol); by 0.03 eV on average and 0.10 at most with a thicker slab (9 holes, in PBEsol); by 0.01 eV on average and 0.08 at most with a finer k-mesh (15 holes, in PBEsol); by 0.03 eV on average and 0.13 at most with a cutoff of 600 eV and exact projectors (9 holes, in r²SCAN). No shift of a surface species from a free molecule was checked against measurements, and such a one also has the error of the face's vacuum level. The lines are for this coverage, and include the field of the species in the other cells. In three PBEsol tests outside metals, a quarter of the coverage moved a line by 0.14 to 0.37 eV, or 14 to 27% of the species' change to the vacuum level. A line also depends on its structure: bonds 0.02 Å shorter moved one molecule's Hf 4f by 0.22 eV.", "substrate": {"about": "Its own lines are of a hole on one atom near the clean slab's middle, which is only 4 Å under its outermost atoms, moved by their initial-state shifts to the mean of that element's atoms there.", "binding_energy_eV": {"Ge 3d5/2": {"r²SCAN": 33.8, "HSE06": 33.82, "PBEsol": 33.82}}, "standard_deviation_of_those_atoms'_levels_in_r²SCAN_eV": {"Ge": 0.07}, "electronic_permittivity_in_the_slab's_middle_in_r²SCAN": 17.0, "change_of_the_vacuum_level_from_the_clean_face's_in_r²SCAN_eV": -0.46}, "lines": [{"line": "O 1s", "atom": "O1", "which_is": "O in H2O, bonded to 2 H, and to Ge of the surface", "atoms_like_it_with_itself": 1, "bond_lengths_ang": {"H": [0.97, 0.97], "surface Ge": [2.21]}, "height_over_the_clean_face's_outermost_heavy_atom_ang": 1.3, "binding_energy_eV": {"r²SCAN": 539.1, "HSE06": 539.06, "PBEsol": 538.91}, "shifts": [{"from": "free H2O's O bonded to 2 H", "eV": {"r²SCAN": -0.8, "HSE06": -0.84, "PBEsol": -0.99}, "initial-state_part_in_r²SCAN_eV": 2.71, "final-state_part_in_r²SCAN_eV": -3.51}], "in_r²SCAN": {"bader_charge_without_and_with_the_hole_e": [-1.22, -0.96], "species'_gain_of_bader_electrons_with_the_hole": 0.34, "correction_for_the_hole's_images_already_included_eV": 2.33}}, {"line": "Ge 3d5/2", "atom": "Ge2", "which_is": "surface Ge bonded to 3 Ge, and to O of the species", "atoms_like_it_with_itself": 1, "bond_lengths_ang": {"Ge": [2.46, 2.46, 2.55], "species O": [2.21]}, "height_over_the_clean_face's_outermost_heavy_atom_ang": -0.7, "binding_energy_eV": {"r²SCAN": 34.29, "HSE06": 34.38, "PBEsol": 34.25}, "shifts": [{"from": "the substrate's own line", "eV": {"r²SCAN": 0.49, "HSE06": 0.56, "PBEsol": 0.43}, "initial-state_part_in_r²SCAN_eV": 0.41, "final-state_part_in_r²SCAN_eV": 0.08}], "in_r²SCAN": {"bader_charge_without_and_with_the_hole_e": [0.23, 0.02], "correction_for_the_hole's_images_already_included_eV": 2.12}}], "agreement_of_the_functionals": {"shifts_whose_sign_they_agree_on": 2, "shifts_whose_sign_they_disagree_on": 0, "their_mean_span": "0.16 eV, or 25% of the shifts' mean size"}, "clean_face's_top_atoms'_binding_energies_in_r²SCAN_eV": ["Ge bonded to 3 Ge, 0.0 Å deep: 33.29", "Ge bonded to 4 Ge, 1.6 Å deep: 33.65", "Ge bonded to 3 Ge, 0.8 Å deep: 33.86"], "structure": {"about": "In Å, with z along the outward normal. The atoms with lines are numbered, and the rest of the species and the slab's nearest atoms follow.", "cell_ang": [[11.313, 0.0, 0.0], [0.0, 11.313, 0.0], [0.0, 0.0, 22.0]], "atoms": ["O1 0.00 0.00 0.00", "Ge2 0.81 -0.27 -2.04", "H 0.64 -0.43 0.59", "H -0.79 -0.56 0.01", "Ge -1.25 -1.19 -3.01", "Ge 1.74 1.83 -2.91", "Ge 2.55 -2.00 -1.33", "Ge -2.18 -2.85 -1.35", "Ge 2.98 0.40 -4.50", "Ge 0.16 -2.46 -4.56"]}, "run_times": ["the ground state of a slab in VASP, in PBEsol and then r²SCAN, with its answer to a field (75 atoms): 962 s on 16 vCPUs (Intel Xeon).", "the ground state of a slab in VASP, in PBEsol and then r²SCAN and then HSE06 (75 atoms): 2,602 s on 16 vCPUs (AMD EPYC).", "a core hole of a slab in VASP, in PBEsol and then r²SCAN, 2 runs (75 atoms): 481 to 675 s each on 16 vCPUs (AMD EPYC).", "a core hole of a slab in VASP, in PBEsol and then r²SCAN and then HSE06, 2 runs (75 atoms): 1,475 to 1,525 s each on 16 vCPUs (AMD EPYC)."]}